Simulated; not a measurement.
{"formula": "Ca3Cu4Al4", "space_group": "I-43m", "property": "electric field gradients and quadrupole couplings", "method": {"name": "r²SCAN", "program": "dft", "known_error": "In our tests on 74 crystals, 83 quadrupole couplings of various elements lay typically 10% from the measured ones, and within 25% four times in five, though small ones can be far off."}, "notes": ["The gradients are for atoms at rest. Vzz is the tensor's principal value of largest size. A coupling is the size of eQVzz/h, for the isotope's tabulated quadrupole moment Q (Stone, IAEA, INDC(NDS)-0833, 2021)."], "caution": "Some of these results are doubtful; see the notes after them.", "values": {"sites": {"Ca": {"Vzz_1e21_V_per_m2": -3.07, "asymmetry": 0.0, "isotope": "43Ca", "quadrupole_coupling_size_MHz": 3.03, "highest_NQR_line_MHz": 0.649}, "Cu": {"Vzz_1e21_V_per_m2": -2.48, "asymmetry": 0.0, "Vzz_axis": "along ⟨111⟩ (towards a neighbouring Al)", "isotope": "63Cu", "quadrupole_coupling_size_MHz": 13.2, "highest_NQR_line_MHz": 6.61}, "Al": {"Vzz_1e21_V_per_m2": -0.28, "asymmetry": 0.0, "isotope": "27Al", "quadrupole_coupling_size_MHz": 0.979, "highest_NQR_line_MHz": 0.294}}}, "structure": {"cell": {"a": 7.598}, "sites": [["Ca", "6b", 0, 0.5, 0.5], ["Cu", "8c", 0.189, 0.189, 0.189], ["Al", "8c", 0.3697, 0.3697, 0.3697]], "relaxed_in": "r²SCAN", "starting_structure": "a calculated one from the Alexandria database"}, "ground_state": {"method": "r²SCAN", "program": "dft", "energy_above_hull_meV_per_atom": 64, "magnetic_order": "none"}, "notes_on_the_results": {"notes": ["Among the atoms of Cu, Vzz lies along 4 different directions.", "By Löwdin's projections, Cu's d orbitals hold 9.74 electrons, and dxy + dx²−y² − (dxz + dyz)/2 − dz² is +0.05, with z along the axis of Vzz. These counts move charge from anions to cations, so they compare only between sites with like neighbours, and to about 0.03 electron. A positive imbalance makes Vzz more positive, but uneven p orbitals, which aren't counted, often outweigh it.", "At Ca and Al, a coarser mesh of k-points may change the gradient by up to a quarter, or by 0.04 × 10²¹ V/m² where it is small."]}, "run_times": {"this_property": ["r²SCAN single point with electric field gradients, 2 runs (11 atoms): 11 s (8×8×8 k-mesh) and 19 s (10×10×10 k-mesh) on 4 vCPUs (AMD EPYC).", "r²SCAN single point (11 atoms, 8×8×8 k-mesh): 19 s on 4 vCPUs (AMD EPYC).", "Together these used 3.3 vCPU-minutes."]}}